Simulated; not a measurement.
{"formula": "LaRh2Cu2B", "space_group": "Cmm2", "property": "electric field gradients and quadrupole couplings", "method": {"name": "r²SCAN", "program": "dft", "known_error": "In our tests on 74 crystals, 83 quadrupole couplings of various elements lay typically 10% from the measured ones, and within 25% four times in five, though small ones can be far off."}, "notes": ["The gradients are for atoms at rest. Vzz is the tensor's principal value of largest size. A coupling is the size of eQVzz/h, for the isotope's tabulated quadrupole moment Q (Stone, IAEA, INDC(NDS)-0833, 2021). A site's number counts its element's sites in the structure's order."], "values": {"sites": {"La1": {"Vzz_1e21_V_per_m2": 24.0, "asymmetry": 0.46, "isotope": "139La", "quadrupole_coupling_size_MHz": 119, "highest_NQR_line_MHz": 25.0}, "La2": {"Vzz_1e21_V_per_m2": 14.6, "asymmetry": 0.33, "isotope": "139La", "quadrupole_coupling_size_MHz": 72.5, "highest_NQR_line_MHz": 15.4}, "Rh1": {"Vzz_1e21_V_per_m2": -11.7, "asymmetry": 0.36}, "Rh2": {"Vzz_1e21_V_per_m2": 6.44, "asymmetry": 0.26}, "Rh3": {"Vzz_1e21_V_per_m2": -12.5, "asymmetry": 0.35}, "Cu1": {"Vzz_1e21_V_per_m2": 4.57, "asymmetry": 0.52, "Vzz_axis": "at 81° to its shortest bond (to B)", "isotope": "63Cu", "quadrupole_coupling_size_MHz": 24.3, "highest_NQR_line_MHz": 12.7}, "Cu2": {"Vzz_1e21_V_per_m2": -4.89, "asymmetry": 0.1, "Vzz_axis": "at 39° to its shortest bond (to Cu)", "isotope": "63Cu", "quadrupole_coupling_size_MHz": 26.0, "highest_NQR_line_MHz": 13.0}, "B": {"Vzz_1e21_V_per_m2": -0.65, "asymmetry": 0.33, "isotope": "11B", "quadrupole_coupling_size_MHz": 0.636, "highest_NQR_line_MHz": 0.324}}}, "structure": {"cell": {"a": 5.355, "b": 9.438, "c": 7.107}, "sites": [["La", "2a", 0, 0, 0], ["La", "2a", 0, 0, 0.4765], ["Rh", "2b", 0, 0.5, 0.2119], ["Rh", "2b", 0, 0.5, 0.7945], ["Rh", "4c", 0.25, 0.25, 0.1983], ["Cu", "4c", 0.25, 0.25, 0.7881], ["Cu", "4e", 0, 0.3262, 0.5045], ["B", "4e", 0, 0.3388, 0.001]], "relaxed_in": "r²SCAN", "starting_structure": "a calculated one, made by putting other elements into a structure from the Materials Project or the Crystallography Open Database and relaxing it with the learned potential PET-OMat"}, "ground_state": {"method": "r²SCAN", "program": "dft", "energy_above_hull_meV_per_atom": 25, "magnetic_order": "none"}, "notes_on_the_results": {"notes": ["By Löwdin's projections, Cu1's d orbitals hold 9.67 electrons, and dxy + dx²−y² − (dxz + dyz)/2 − dz² is −0.05, with z along the axis of Vzz; Cu2's d orbitals hold 9.72 electrons, and dxy + dx²−y² − (dxz + dyz)/2 − dz² is +0.02, with z along the axis of Vzz. These counts move charge from anions to cations, so they compare only between sites with like neighbours, and to about 0.03 electron. A positive imbalance makes Vzz more positive, but uneven p orbitals, which aren't counted, often outweigh it.", "At La1, La2, Rh1, Rh2, Rh3 and B, a coarser mesh of k-points may change the gradient by up to a quarter, or by 0.04 × 10²¹ V/m² where it is small."]}, "run_times": {"this_property": ["r²SCAN single point with electric field gradients, 2 runs (12 atoms): 25 s (567 k-points) and 39 s (1,152 k-points) on 16 vCPUs (AMD EPYC).", "r²SCAN single point (12 atoms, 567 k-points): 31 s on 16 vCPUs (AMD EPYC).", "Together these used 25 vCPU-minutes."]}}